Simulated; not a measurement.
{"material": "amorphous Dy₀.₆Al₀.₄O₀.₉₁N₀.₃₉ on monolayer MoSe₂", "family": "amorphous insulators on monolayer channels", "design": {"channel": "MoSe2", "host": "Dy", "guest": "Al", "share": 0.4, "nitrogen": 0.3}, "what": "one periodic stack of amorphous Dy₀.₆Al₀.₄O₀.₉₁N₀.₃₉ and monolayer MoSe₂, with two interfaces", "formula": "Al23Dy34Mo12H8N23O55Se24", "method": "A stack is periodic, with one perfect trigonal prismatic sheet of 12 formula units between the two faces of a film of the insulator. The film was melted and quenched alone by the learned potential PET-MAD, with every mass set to 25 u, and four hydrogens on each face, which extra anions balance (two H₂O in an oxide). Restraints kept it within 21 Å, the anions apart, and each hydrogen on an anion near its face. That potential, with D3's dispersion, laid the sheet on the film and set the stack's height. Then r²SCAN+rVV10 relaxed its atoms for up to about eight steps at Γ, and r²SCAN at one other k-point lined up the sheet and the film's middle by the potentials at their atoms. The insulator's edges are medians over 6 cells of the glass alone, which PET-MAD quenched and r²SCAN relaxed. They are from PBE0 with 1/ε∞ of exact exchange, in one snapshot of PET-MAD's zero-point and 300 K vibrations. The sheet is cut from the 2H crystal, as r²SCAN+rVV10 relaxes that. Its edges are the free sheet's in HSE06, each moved as spin–orbit coupling moves r²SCAN's. The code is our DFT code, but for the crystal, the spin–orbit shifts and the glass's ε∞, which are VASP's.", "check_against_measurements": {"summary": "This method failed its check, against 20 barriers for holes by photoemission on MoS₂ and WS₂ of one or more layers. A change of insulator was 1.31 eV off (root mean square), where 0.5 was allowed and predicting no change gives 1.28. The values were 1.0 eV off, and the worst, one each of TiO₂ and ZnO, 2.5 eV. Three changes of channel on silica were 0.95 eV off, against 0.57. Six conduction edges by internal photoemission were from 0.4 eV too low to 1.4 eV too high. These figures are from before hydrogen was tethered to the anions in the melt. The channel's gap, which the barrier for electrons subtracts, is unchecked, as are the density, the permittivity and the bonds.", "properties": {}}, "known_limit": "Where our DFT code holds a lanthanide's 4f shell in the core, it uses pslibrary's PAW files with an added f projector. That projector was set by agreement with VASP, so a repeat in VASP isn't wholly independent.", "caveats": ["The barriers rest on the dipoles of the film's faces, which the potential and the assumed amount of hydrogen set, and the standard errors leave that out. The potential feels no long-range field, and nothing keeps a film unpolarised. So a stack's barriers are for the film's middle, between faces whose own can differ by 2 eV. An insulator that is grown on a sheet may meet it quite differently, and its screening of the sheet's gap isn't included.", "A stack has a gap if r²SCAN gives it over 0.3 eV at its one k-point. The others are averaged in, and the mean is unsound if they are the majority.", "The learned potential treated Dy as Y. DFT has Dy with its 4f shell in the core, so the edges leave out any 4f levels.", "By our own rule, a cell is partly crystallised if its cations' strongest Bragg peak is over half a perfect crystal's. Glassy ones have 0.15 to 0.4 of it, and some lie between.", "The hybrid's gaps of these glasses can miss those of real films by about 2 eV either way. Silica's is 9.9 eV against a measured 8.9 (Afanas'ev and Stesmans, 2000).", "The quick quench leaves defects in some films, such as molecules of water, or silicon with under four anions."], "this_stack": {"electron_barrier_ev": 1.857, "hole_barrier_ev": 0.446, "r2scan_gap_at_one_k_point_ev": 0.853}, "mean_of_all_stacks": {"electron_barrier_ev": 2.353, "hole_barrier_ev": -0.049, "percent_with_a_gap": 68.75}, "partly_crystallised": false, "strongest_bragg_peak_of_the_cations": 0.247, "closest_pair_across_without_hydrogen": {"atoms": "Se–O", "angstrom": 3.02}, "hydrogens_on_no_anion": 0, "oxygens_with_two_or_more_hydrogens": 0, "quench_ps": 14.7, "structure_from_learned_potential": {"lattice_angstrom": [[11.46, 0.0, 0.0], [-5.73, 9.924, 0.0], [0.0, 0.0, 25.081]], "sites_fractional": [["Mo", 0.1491, 0.6369, 0.0609], ["Se", 0.816, 0.3044, 0.9964], ["Se", 0.8173, 0.3061, 0.1293], ["Mo", 0.3179, 0.9715, 0.0619], ["Se", 0.9816, 0.6381, 0.9957], ["Se", 0.9838, 0.6368, 0.1275], ["Mo", 0.1492, 0.1389, 0.0621], ["Se", 0.8118, 0.801, 0.999], ["Se", 0.8159, 0.805, 0.1299], ["Mo", 0.316, 0.4719, 0.0636], ["Se", 0.9828, 0.1404, 0.9968], ["Se", 0.9841, 0.1397, 0.1288], ["Mo", 0.4862, 0.805, 0.062], ["Se", 0.1498, 0.4698, 0.9961], ["Se", 0.1495, 0.4733, 0.1287], ["Mo", 0.484, 0.3043, 0.0636], ["Se", 0.1482, 0.9692, 0.9972], ["Se", 0.1498, 0.9725, 0.1269], ["Mo", 0.648, 0.6364, 0.0644], ["Se", 0.3183, 0.3048, 0.9983], ["Se", 0.3154, 0.304, 0.1287], ["Mo", 0.8164, 0.9721, 0.0634], ["Se", 0.4832, 0.6352, 0.9976], ["Se", 0.4827, 0.6389, 0.1302], ["Mo", 0.6514, 0.1391, 0.0635], ["Se", 0.3196, 0.8057, 0.9953], ["Se", 0.318, 0.803, 0.1255], ["Mo", 0.817, 0.471, 0.0623], ["Se", 0.485, 0.1391, 0.9971], ["Se", 0.4823, 0.1366, 0.1294], ["Mo", 0.9809, 0.8022, 0.0631], ["Se", 0.6492, 0.4711, 0.997], ["Se", 0.6504, 0.4705, 0.1296], ["Mo", 0.9833, 0.3064, 0.0629], ["Se", 0.6526, 0.9743, 0.9972], ["Se", 0.6497, 0.9713, 0.129], ["O", 0.0898, 0.4884, 0.41], ["O", 0.656, 0.7569, 0.4308], ["Al", 0.0888, 0.5476, 0.5408], ["Al", 0.4416, 0.1676, 0.8555], ["Dy", 0.4126, 0.2716, 0.6529], ["Al", 0.4695, 0.3962, 0.3294], ["O", 0.6096, 0.8234, 0.5397], ["N", 0.4387, 0.419, 0.7273], ["O", 0.3621, 0.3191, 0.5688], ["O", 0.8817, 0.6841, 0.6966], ["Dy", 0.5578, 0.5142, 0.5678], ["Al", 0.8483, 0.0969, 0.6417], ["Dy", 0.4066, 0.4879, 0.8194], ["O", 0.7847, 0.0352, 0.3968], ["Al", 0.6515, 0.0075, 0.3528], ["Dy", 0.8106, 0.2766, 0.8205], ["O", 0.4807, 0.6716, 0.7087], ["O", 0.9492, 0.0262, 0.6815], ["Dy", 0.0346, 0.4311, 0.6467], ["O", 0.871, 0.4495, 0.6781], ["O", 0.9345, 0.4407, 0.5044], ["O", 0.0771, 0.1652, 0.3347], ["O", 0.1053, 0.4003, 0.3156], ["O", 0.3377, 0.797, 0.6837], ["N", 0.4726, 0.9789, 0.3454], ["Al", 0.5329, 0.727, 0.483], ["O", 0.166, 0.0926, 0.5214], ["Dy", 0.7085, 0.3014, 0.4936], ["N", 0.3451, 0.4213, 0.3763], ["N", 0.5162, 0.2639, 0.3364], ["Dy", 0.7412, 0.838, 0.8499], ["O", 0.4932, 0.8953, 0.7697], ["Dy", 0.3747, 0.8231, 0.8504], ["Al", 0.2176, 0.3357, 0.3192], ["Al", 0.016, 0.6467, 0.8345], ["O", 0.5479, 0.8168, 0.8869], ["O", 0.8706, 0.1946, 0.706], ["Dy", 0.667, 0.5553, 0.4527], ["Al", 0.8127, 0.9053, 0.4173], ["O", 0.7505, 0.1366, 0.4994], ["O", 0.9207, 0.061, 0.5819], ["O", 0.383, 0.8432, 0.5612], ["O", 0.674, 0.7097, 0.625], ["Dy", 0.5076, 0.7659, 0.6261], ["O", 0.9394, 0.6713, 0.4322], ["O", 0.1634, 0.756, 0.8707], ["N", 0.6342, 0.4333, 0.6336], ["O", 0.4412, 0.9174, 0.2404], ["O", 0.8639, 0.2495, 0.6059], ["O", 0.0338, 0.3399, 0.805], ["N", 0.7319, 0.1908, 0.3309], ["O", 0.7547, 0.8184, 0.7604], ["Dy", 0.8114, 0.8465, 0.5542], ["Al", 0.3503, 0.4942, 0.6934], ["O", 0.1697, 0.9343, 0.6923], ["Al", 0.1374, 0.5027, 0.7756], ["O", 0.0886, 0.0856, 0.7892], ["Dy", 0.4784, 0.6521, 0.3698], ["Dy", 0.0612, 0.8398, 0.4856], ["O", 0.4664, 0.318, 0.8219], ["O", 0.3213, 0.6743, 0.3273], ["Al", 0.0837, 0.789, 0.288], ["Al", 0.0758, 0.0888, 0.4643], ["Dy", 0.6855, 0.4659, 0.858], ["Al", 0.3206, 0.8097, 0.4927], ["O", 0.9847, 0.7738, 0.8094], ["Dy", 0.9833, 0.8879, 0.7389], ["O", 0.8881, 0.4969, 0.8636], ["O", 0.1889, 0.2629, 0.6455], ["Al", 0.876, 0.5461, 0.7337], ["O", 0.8906, 0.8837, 0.358], ["Dy", 0.0177, 0.1594, 0.8554], ["N", 0.799, 0.0751, 0.8226], ["Dy", 0.2567, 0.4416, 0.455], ["Dy", 0.2186, 0.8307, 0.6209], ["O", 0.1522, 0.0409, 0.4144], ["N", 0.6611, 0.9839, 0.6443], ["N", 0.0534, 0.6427, 0.3276], ["Dy", 0.7491, 0.7767, 0.2905], ["O", 0.5717, 0.3789, 0.502], ["N", 0.2416, 0.3436, 0.8774], ["Dy", 0.5505, 0.1332, 0.2781], ["O", 0.5445, 0.1712, 0.4368], ["Dy", 0.3558, 0.0505, 0.3887], ["Dy", 0.6087, 0.0185, 0.5585], ["O", 0.5779, 0.1864, 0.5695], ["O", 0.6069, 0.6069, 0.8514], ["Dy", 0.3888, 0.1625, 0.5252], ["O", 0.3093, 0.1215, 0.8995], ["Dy", 0.8575, 0.5926, 0.3476], ["N", 0.1839, 0.8038, 0.2287], ["Dy", 0.6873, 0.2654, 0.6516], ["N", 0.5115, 0.1965, 0.7124], ["Al", 0.6512, 0.2637, 0.3786], ["O", 0.6267, 0.578, 0.3381], ["Dy", 0.0706, 0.2225, 0.7289], ["Al", 0.9677, 0.5278, 0.4399], ["Dy", 0.141, 0.9435, 0.8659], ["N", 0.1813, 0.4551, 0.7117], ["Al", 0.5382, 0.3397, 0.7557], ["N", 0.3044, 0.6323, 0.8012], ["Dy", 0.9505, 0.2278, 0.5273], ["N", 0.0658, 0.6134, 0.6031], ["N", 0.7882, 0.4169, 0.411], ["O", 0.4107, 0.7547, 0.4527], ["Al", 0.2568, 0.3817, 0.5892], ["O", 0.2962, 0.9464, 0.4749], ["N", 0.4688, 0.5498, 0.4872], ["O", 0.0231, 0.5699, 0.7709], ["O", 0.7688, 0.6375, 0.531], ["O", 0.9084, 0.7369, 0.2755], ["Al", 0.438, 0.8364, 0.3017], ["O", 0.3554, 0.0067, 0.8193], ["Dy", 0.9422, 0.2478, 0.3693], ["Al", 0.1471, 0.5614, 0.3409], ["O", 0.3079, 0.0647, 0.605], ["Dy", 0.713, 0.9835, 0.7415], ["N", 0.7157, 0.4686, 0.7686], ["N", 0.9172, 0.9312, 0.475], ["O", 0.0095, 0.8354, 0.5798], ["O", 0.3846, 0.5267, 0.6229], ["O", 0.1487, 0.681, 0.4937], ["O", 0.6205, 0.2379, 0.8617], ["Dy", 0.1053, 0.0469, 0.6117], ["N", 0.3553, 0.3713, 0.2738], ["Al", 0.0681, 0.0107, 0.351], ["N", 0.6029, 0.8411, 0.3156], ["Al", 0.386, 0.7337, 0.7408], ["N", 0.9494, 0.9505, 0.889], ["Dy", 0.8674, 0.6112, 0.6126], ["O", 0.1637, 0.9498, 0.3202], ["N", 0.1479, 0.4239, 0.552], ["Dy", 0.6579, 0.6196, 0.7067], ["Dy", 0.3686, 0.9899, 0.733], ["O", 0.0655, 0.2347, 0.452], ["H", 0.1683, 0.8541, 0.1988], ["H", 0.1548, 0.7105, 0.2143], ["H", 0.3385, 0.8772, 0.2315], ["H", 0.3543, 0.342, 0.2357], ["H", 0.5251, 0.757, 0.9172], ["H", 0.9389, 0.9485, 0.9293], ["H", 0.2299, 0.3986, 0.9069], ["H", 0.2801, 0.2896, 0.8955]]}, "structure_after_r2scan": {"lattice_angstrom": [[11.46, 0.0, 0.0], [-5.73, 9.924, 0.0], [0.0, 0.0, 25.081]], "sites_fractional": [["Mo", 0.1482, 0.6249, 0.0642], ["Se", 0.8142, 0.2902, 0.999], ["Se", 0.816, 0.2931, 0.1322], ["Mo", 0.3167, 0.9581, 0.065], ["Se", 0.9811, 0.6241, 0.9978], ["Se", 0.9806, 0.623, 0.1306], ["Mo", 0.1488, 0.1251, 0.0643], ["Se", 0.8119, 0.7888, 0.9994], ["Se", 0.8144, 0.7907, 0.1319], ["Mo", 0.3144, 0.4575, 0.0658], ["Se", 0.9819, 0.1279, 0.9992], ["Se", 0.9829, 0.1255, 0.1314], ["Mo", 0.4838, 0.7921, 0.0652], ["Se", 0.1483, 0.4578, 0.9989], ["Se", 0.1483, 0.4597, 0.1319], ["Mo", 0.4816, 0.2904, 0.0654], ["Se", 0.1481, 0.9559, 0.9989], ["Se", 0.1482, 0.9583, 0.1301], ["Mo", 0.6469, 0.6232, 0.0658], ["Se", 0.3166, 0.292, 0.9993], ["Se", 0.314, 0.29, 0.1314], ["Mo", 0.8152, 0.9584, 0.0654], ["Se", 0.4807, 0.6231, 0.9995], ["Se", 0.4812, 0.6245, 0.1322], ["Mo", 0.6492, 0.1247, 0.0666], ["Se", 0.3182, 0.7923, 0.9982], ["Se", 0.3155, 0.7897, 0.13], ["Mo", 0.8148, 0.4578, 0.0646], ["Se", 0.4841, 0.1249, 0.9993], ["Se", 0.4813, 0.1244, 0.1326], ["Mo", 0.9801, 0.7893, 0.0649], ["Se", 0.6472, 0.4572, 0.9984], ["Se", 0.6485, 0.4572, 0.1316], ["Mo", 0.9819, 0.2929, 0.0657], ["Se", 0.6501, 0.9605, 0.9994], ["Se", 0.6492, 0.9572, 0.1325], ["O", 0.1121, 0.4851, 0.4121], ["O", 0.6549, 0.7714, 0.4337], ["Al", 0.0925, 0.5542, 0.5325], ["Al", 0.4523, 0.1756, 0.8528], ["Dy", 0.4461, 0.27, 0.6435], ["Al", 0.469, 0.3964, 0.3332], ["O", 0.6032, 0.833, 0.5412], ["N", 0.4524, 0.4221, 0.7196], ["O", 0.3806, 0.3352, 0.5705], ["O", 0.8932, 0.6964, 0.6978], ["Dy", 0.5704, 0.5276, 0.5662], ["Al", 0.843, 0.0902, 0.6339], ["Dy", 0.4073, 0.4857, 0.8127], ["O", 0.7721, 0.0394, 0.3994], ["Al", 0.647, 0.0001, 0.3497], ["Dy", 0.8002, 0.2558, 0.8082], ["O", 0.4845, 0.6751, 0.7078], ["O", 0.9253, 0.0411, 0.6832], ["Dy", 0.0746, 0.4667, 0.6403], ["O", 0.9053, 0.4739, 0.6763], ["O", 0.9375, 0.4418, 0.5008], ["O", 0.0757, 0.1665, 0.3299], ["O", 0.1041, 0.4008, 0.3132], ["O", 0.3307, 0.7953, 0.681], ["N", 0.4686, 0.9802, 0.3442], ["Al", 0.5255, 0.7386, 0.4845], ["O", 0.1751, 0.1555, 0.5216], ["Dy", 0.7151, 0.3127, 0.4925], ["N", 0.3434, 0.4214, 0.3758], ["N", 0.5448, 0.2865, 0.3372], ["Dy", 0.748, 0.8424, 0.8471], ["O", 0.4893, 0.8939, 0.7659], ["Dy", 0.3889, 0.8313, 0.8486], ["Al", 0.2155, 0.3341, 0.3181], ["Al", 0.0335, 0.6748, 0.8343], ["O", 0.5542, 0.8127, 0.8876], ["O", 0.8221, 0.2058, 0.7249], ["Dy", 0.6589, 0.5699, 0.4484], ["Al", 0.8117, 0.9179, 0.4201], ["O", 0.7481, 0.1473, 0.5112], ["O", 0.9223, 0.0625, 0.5783], ["O", 0.3677, 0.8438, 0.5564], ["O", 0.6748, 0.7182, 0.624], ["Dy", 0.5049, 0.7684, 0.6249], ["O", 0.8855, 0.6271, 0.432], ["O", 0.1807, 0.7706, 0.8738], ["N", 0.6571, 0.4495, 0.6317], ["O", 0.4294, 0.9113, 0.2395], ["O", 0.9012, 0.2643, 0.6186], ["O", 0.0272, 0.3453, 0.8045], ["N", 0.7254, 0.1758, 0.3224], ["O", 0.7632, 0.8213, 0.7589], ["Dy", 0.8052, 0.8535, 0.5538], ["Al", 0.3552, 0.4921, 0.6899], ["O", 0.1766, 0.96, 0.6869], ["Al", 0.1406, 0.5116, 0.7785], ["O", 0.0859, 0.114, 0.7798], ["Dy", 0.4655, 0.6556, 0.3757], ["Dy", 0.0147, 0.7981, 0.487], ["O", 0.4664, 0.3172, 0.8162], ["O", 0.3148, 0.6753, 0.328], ["Al", 0.0646, 0.7644, 0.3025], ["Al", 0.0761, 0.0946, 0.4642], ["Dy", 0.6919, 0.4703, 0.8531], ["Al", 0.3071, 0.8132, 0.4883], ["O", 0.0299, 0.8155, 0.8054], ["Dy", 0.9924, 0.907, 0.7372], ["O", 0.8969, 0.5518, 0.8683], ["O", 0.1778, 0.2777, 0.6408], ["Al", 0.8899, 0.556, 0.7329], ["O", 0.8922, 0.9009, 0.3609], ["Dy", 0.0198, 0.1636, 0.8512], ["N", 0.7952, 0.0622, 0.822], ["Dy", 0.2482, 0.4222, 0.4548], ["Dy", 0.2191, 0.8451, 0.6168], ["O", 0.1679, 0.0748, 0.4128], ["N", 0.6583, 0.9983, 0.6407], ["N", 0.0357, 0.6214, 0.3451], ["Dy", 0.7484, 0.7696, 0.3031], ["O", 0.5761, 0.3919, 0.4964], ["N", 0.2457, 0.3485, 0.8743], ["Dy", 0.5453, 0.1329, 0.2773], ["O", 0.5386, 0.1678, 0.4385], ["Dy", 0.3444, 0.0383, 0.392], ["Dy", 0.5835, 0.0249, 0.5602], ["O", 0.57, 0.2046, 0.5716], ["O", 0.6047, 0.6065, 0.8457], ["Dy", 0.3886, 0.1788, 0.518], ["O", 0.3324, 0.1349, 0.9024], ["Dy", 0.8169, 0.5257, 0.343], ["N", 0.1619, 0.7787, 0.2407], ["Dy", 0.7219, 0.2772, 0.6614], ["N", 0.522, 0.1935, 0.7112], ["Al", 0.6504, 0.2401, 0.3791], ["O", 0.6289, 0.5783, 0.3506], ["Dy", 0.0471, 0.2381, 0.725], ["Al", 0.9784, 0.5256, 0.4311], ["Dy", 0.1605, 0.9538, 0.8725], ["N", 0.1943, 0.4714, 0.7148], ["Al", 0.5438, 0.3402, 0.7511], ["N", 0.3094, 0.6385, 0.8031], ["Dy", 0.9563, 0.2385, 0.5279], ["N", 0.0738, 0.6306, 0.5928], ["N", 0.8163, 0.3703, 0.4046], ["O", 0.4142, 0.7765, 0.4505], ["Al", 0.2635, 0.3884, 0.5849], ["O", 0.2731, 0.9447, 0.4734], ["N", 0.4657, 0.5615, 0.4864], ["O", 0.0337, 0.5864, 0.7739], ["O", 0.7826, 0.6555, 0.5284], ["O", 0.8893, 0.7032, 0.286], ["Al", 0.4322, 0.8338, 0.3012], ["O", 0.3614, 0.0145, 0.8188], ["Dy", 0.9324, 0.2516, 0.3688], ["Al", 0.1474, 0.5549, 0.3438], ["O", 0.305, 0.0676, 0.5937], ["Dy", 0.7083, 0.9785, 0.7384], ["N", 0.7242, 0.4644, 0.7639], ["N", 0.9236, 0.9319, 0.4743], ["O", 0.0098, 0.8495, 0.5792], ["O", 0.3807, 0.5372, 0.6203], ["O", 0.1368, 0.6777, 0.4808], ["O", 0.6292, 0.2454, 0.8589], ["Dy", 0.1142, 0.0661, 0.6081], ["N", 0.3584, 0.3644, 0.2753], ["Al", 0.0705, 0.0203, 0.3526], ["N", 0.5925, 0.8317, 0.3169], ["Al", 0.3795, 0.7283, 0.7383], ["N", 0.9596, 0.9551, 0.8863], ["Dy", 0.8769, 0.622, 0.6132], ["O", 0.1491, 0.9322, 0.3286], ["N", 0.1568, 0.4363, 0.5468], ["Dy", 0.665, 0.6239, 0.7051], ["Dy", 0.3666, 0.9915, 0.7325], ["O", 0.0419, 0.2262, 0.4488], ["H", 0.1371, 0.8248, 0.2118], ["H", 0.1344, 0.6862, 0.2256], ["H", 0.3273, 0.8682, 0.2343], ["H", 0.3589, 0.3279, 0.2387], ["H", 0.5202, 0.7245, 0.9035], ["H", 0.9389, 0.9649, 0.9253], ["H", 0.2342, 0.4064, 0.9025], ["H", 0.2855, 0.2974, 0.8937]]}, "definitions": "The barrier for holes is the channel's valence edge less the insulator's, and that for electrons is the insulator's conduction edge less the channel's. By our own rule, the glass's valence edge passes over one filled level for every 20 anions, which in oxides usually puts it 0.2 to 0.7 eV under the highest, and with nitrogen can put it further. Its conduction edge passes over up to as many empty levels that are spread over fewer than ten atoms.", "run_times": ["r²SCAN and HSE06 on the channel in our DFT code, 2 runs (3 to 12 atoms): 10 to 58 s each on 16 vCPUs (AMD EPYC).", "melt, quench and vibrations of the glass with PET-MAD, 6 runs (108 atoms): 2,510 to 3,052 s each on 4 vCPUs (AMD EPYC).", "r²SCAN relaxation of the glass in our DFT code, 6 runs (108 atoms): 122 to 283 s each on 16 vCPUs (AMD EPYC).", "levels of the glass in our DFT code, once with HSE06 and twice with dielectric-dependent PBE0, 6 runs (108 atoms): 215 to 711 s each on 16 vCPUs (AMD EPYC, Intel Xeon).", "melt and quench of the film with PET-MAD, 16 runs (143 atoms): 2,087 to 2,747 s each on 4 vCPUs (AMD EPYC).", "relaxation of the sheet on the film with PET-MAD and D3, 16 runs (179 atoms): 453 to 645 s each on 4 vCPUs (AMD EPYC).", "r²SCAN+rVV10 relaxation of the stack in our DFT code, 16 runs (179 atoms): 103 to 230 s each on 16 vCPUs (AMD EPYC, Intel Xeon)."]}